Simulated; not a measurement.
{"formula": "Co2Te3Se", "space_group": "C2/m", "property": "electric field gradients and quadrupole couplings", "method": {"name": "r²SCAN+rVV10", "program": "dft", "known_error": "In our tests on 74 crystals, 83 quadrupole couplings of various elements lay typically 10% from the measured ones, and within 25% four times in five, though small ones can be far off."}, "notes": ["The gradients are for atoms at rest. Vzz is the tensor's principal value of largest size. A coupling is the size of eQVzz/h, for the isotope's tabulated quadrupole moment Q (Stone, IAEA, INDC(NDS)-0833, 2021). A site's number counts its element's sites in the structure's order.", "Spin–orbit coupling is left out, which can move the gradients at and beside Te. In our tests it moved some heavy elements' by next to nothing, and Bi's in Bi₂Se₃ by over half.", "At Te1, Te2, Te3 and Se, a coarser mesh of k-points may change the gradient by up to a quarter, or by 0.04 × 10²¹ V/m² where it is small."], "caution": "Some of these results are doubtful; see the notes after them.", "structure": {"cell": {"a": 12.623, "b": 3.677, "c": 12.698, "beta": 119.6}, "sites": [["Co", "4i", 0.2473, 0, 0.3687], ["Co", "4i", 0.2483, 0, 0.867], ["Te", "4i", 0.1298, 0, 0.4846], ["Te", "4i", 0.1326, 0, 0.984], ["Te", "4i", 0.3806, 0, 0.7709], ["Se", "4i", 0.3583, 0, 0.2635]], "relaxed_in": "r²SCAN+rVV10", "starting_structure": "a calculated one from the Alexandria database"}, "values": {"sites": {"Co1": {"Vzz_1e21_V_per_m2": 1.84, "asymmetry": 0.24, "Vzz_axis": "at 59° to its shortest bond (to Se)", "isotope": "59Co", "quadrupole_coupling_size_MHz": 18.7, "highest_NQR_line_MHz": 3.99}, "Co2": {"Vzz_1e21_V_per_m2": 1.37, "asymmetry": 0.06, "Vzz_axis": "at 60° to its shortest bond (to Se)", "isotope": "59Co", "quadrupole_coupling_size_MHz": 13.9, "highest_NQR_line_MHz": 2.98}, "Te1": {"Vzz_1e21_V_per_m2": -4.94, "asymmetry": 0.25}, "Te2": {"Vzz_1e21_V_per_m2": 6.1, "asymmetry": 0.83}, "Te3": {"Vzz_1e21_V_per_m2": -5.16, "asymmetry": 0.82}, "Se": {"Vzz_1e21_V_per_m2": 3.12, "asymmetry": 0.51}}}, "ground_state": {"method": "r²SCAN+rVV10", "program": "dft", "energy_above_hull_meV_per_atom": 40, "magnetic_order": "none"}, "notes_on_the_results": {"notes": ["By Löwdin's projections, Co1's d orbitals hold 7.98 electrons, and dxy + dx²−y² − (dxz + dyz)/2 − dz² is +0.05, with z along the axis of Vzz; Co2's d orbitals hold 7.95 electrons, and dxy + dx²−y² − (dxz + dyz)/2 − dz² is +0.01, with z along the axis of Vzz. These counts move charge from anions to cations, so they compare only between sites with like neighbours, and to about 0.03 electron. A positive imbalance makes Vzz more positive, but uneven p orbitals, which aren't counted, often outweigh it.", "Where the asymmetry is near 1, Vzz's sign and axis say little."]}, "run_times": {"this_property": ["r²SCAN+rVV10 single point with electric field gradients, 2 runs (12 atoms): 22 s (432 k-points) and 29 s (756 k-points) on 16 vCPUs (AMD EPYC).", "r²SCAN+rVV10 single point (12 atoms, 432 k-points): 34 s on 16 vCPUs (AMD EPYC).", "Together these used 23 vCPU-minutes."]}}